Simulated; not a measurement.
{"formula": "KLiSbCl6", "space_group": "P-31c", "property": "effective masses", "method": {"name": "r²SCAN+rVV10 without spin–orbit coupling or phonons, as the bare bands' conductivity masses, averaged over each edge's carriers at 300 K", "program": "The DFT code and BoltzTraP2 26.3.1", "known_error": "We have no test on magnets or on bands as narrow as its holes', whose masses depend strongly on the functional, and whose real carriers often hop as small polarons."}, "notes": ["A carrier's mass is the harmonic mean over directions.", "The distance to the next band is the least at one k-point, among the states within 0.1 eV of the edge.", "A density-of-states mass is that of one band with both spins which would hold as many carriers.", "The moments are held in their order, which a real crystal may have lost at 300 K. Another order, even of nearly the same energy, can halve or double a heavy mass.", "Values are capped at 50 mₑ. A heavier mass is only rough, and the interpolation's noise can make it far too light.", "The remaining notes are on the crystal's structure and ground state.", "r²SCAN+rVV10 can choose the wrong magnetic order, or give one to a crystal that really has none."], "caution": "Some of these results are doubtful; see the notes after them.", "values": {"electron_mass_mₑ": 2.4, "electron_masses_by_direction_mₑ": {"in the ab plane": 2.0, "along c": 4.2}, "electron_density_of_states_mass_mₑ": 1.2, "effective_density_of_conduction_states_at_300_K_per_cm3": 3.2e+19, "conduction_bottom_at": "Γ", "distance_to_the_next_conduction_band_of_its_spin_eV": 0.0, "distance_to_the_conduction_bottom_of_the_other_spin_eV": 3.72, "hole_mass_mₑ": 25, "hole_masses_by_direction_mₑ": {"in the ab plane": 20, "along c": "over 50"}, "hole_density_of_states_mass_mₑ": 12, "effective_density_of_valence_states_at_300_K_per_cm3": 1e+21, "valence_top_at": "M", "distance_to_the_next_valence_band_of_its_spin_eV": 0.0, "distance_to_the_valence_top_of_the_other_spin_eV": 1.71}, "structure": {"cell": {"a": 6.558, "c": 13.415}, "sites": [["K", "2b", 0, 0, 0], ["Li", "2c", "1/3", "2/3", 0.25], ["Sb", "2d", "2/3", "1/3", 0.25], ["Cl", "12i", 0.0029, 0.3707, 0.6416]], "relaxed_in": "r²SCAN+rVV10", "starting_structure": "a calculated one from the Alexandria database"}, "ground_state": {"method": "r²SCAN+rVV10", "program": "dft", "energy_above_hull_meV_per_atom": 65, "magnetic_order": "ferromagnetic", "kind_of_order_is_decided_in_this_method": false}, "notes_on_the_results": {"notes": ["Holes, whose edge lies at M: 19.6 mₑ in the ab plane and 53 along c, with a harmonic mean of 24.8. Their density-of-states mass, that of one band with both spins which would hold as many carriers as all their valleys do, is 12.0 mₑ. At the edge's own wavevector, the next band of its spin lies 0.04 eV lower. Among the states within 0.1 eV of the edge, that vertical distance falls to zero. The other spin's edge lies about 1.71 eV lower.", "The gap of these bands, 0.27 eV, is well under HSE06's, 0.79, so their edges may be other states than the real ones, or have other shapes.", "A check of the slopes at some points suggests that the interpolation makes the holes about 8% too heavy.", "The remaining notes are on the crystal's structure and ground state.", "The magnetic order is undecided, since the lowest states are too close to rank with confidence.", "The gap depends on the order: in r²SCAN+rVV10 and on the same k-points, another state, with opposed spins and no net moment, has a gap that is 0.09 eV wider.", "In r²SCAN+rVV10, a gap as narrow as this crystal's is often half the real one, or less.", "By the formula's charges, its Sb has a partly filled s shell, so in the real crystal those ions may split into two valences, and have no moments. In our tests the lowest forms of BaBiO₃, SrBiO₃ and BiO₂ had two Bi sites and no moments."]}, "run_times": {"this_property": ["r²SCAN+rVV10 single point with band energies, 5 runs (18 atoms, 108 k-points, spin-polarised): from 12 s (bands at 18 k-points) to 1.8 min (bands at 320 k-points) on 16 vCPUs, summing to 3.4 min.", "BoltzTraP2, band interpolation and Boltzmann transport (18 atoms, 4 bands, 85 irreducible k-points): 2 s on 4 vCPUs (Intel Xeon).", "Together these used 55 vCPU-minutes."]}}